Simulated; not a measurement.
{"formula": "MgHf2Co2Ir2Al", "space_group": "P-4m2", "property": "a calculation that gave no result", "of": {"calculation": "magnetocrystalline anisotropy", "settings": {"functional": "r2SCAN", "self-consistent": false}}, "method": {"name": "magnetocrystalline anisotropy, for the crystal as relaxed in r²SCAN", "program": "dft"}, "notes": ["The remaining notes are on the crystal's structure and ground state.", "r²SCAN puts the magnetic metals Cr, Fe and Co too low in energy beside many of their compounds, so one that has been made can seem unstable, most of all where that element is among its competing phases.", "r²SCAN can give a metal moments that are too large, or that the real one lacks, and can choose the wrong order."], "structure": {"cell": {"a": 4.402, "c": 6.227}, "sites": [["Mg", "1a", 0, 0, 0], ["Hf", "1b", 0.5, 0.5, 0], ["Hf", "1d", 0, 0, 0.5], ["Co", "2g", 0, 0.5, 0.2561], ["Ir", "2g", 0, 0.5, 0.7436], ["Al", "1c", 0.5, 0.5, 0.5]], "relaxed_in": "r²SCAN", "starting_structure": "a calculated one from the Open Quantum Materials Database"}, "ground_state": {"method": "r²SCAN", "program": "dft", "energy_above_hull_meV_per_atom": 15, "magnetic_order": "antiferromagnetic"}, "notes_on_the_results": {"notes": ["The anisotropy is not settled, since the spins' response to spin–orbit coupling comes out unstable. An unstable response may be the method's fault, or the calculated collinear order may be no minimum."]}, "run_times": {"this_calculation": ["r²SCAN single point with force-theorem magnetic anisotropy, stopped by an error, 3 runs (16 atoms, 216 k-points, spin-polarised): 2.4 to 3.7 min each on 16 vCPUs (AMD EPYC), summing to 8.7 min."]}}